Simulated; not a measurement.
{"formula": "Cd3ZnSe4", "space_group": "P-43m", "property": "core-level shift in X-ray photoemission", "of": {"line": "Cd 3d", "reference": "cadmium, in space group 194"}, "method": {"name": "r²SCAN without spin–orbit coupling, with a core electron taken out of one atom in a supercell of 32 atoms, and the valence electrons relaxed (ΔSCF). Our own script subtracts the reference crystal's result", "program": "VASP 6.6.1, with our DFT code and pydefect 0.10.1 for a charged supercell's images", "known_error": "In our tests on 31 lines of mostly covalent crystals with a gap and no oxygen or halogen, it missed the measured shifts by 0.3 eV on average, usually too high, and by about 0.9 in diamond, AlN and ZnS, while in ionic oxides most shifts were about 1 eV too high."}, "notes": ["The hole leaves the supercell charged. The screening part includes a correction of +0.34 eV for its periodic images, with the electrons' permittivity of 6.5 that our DFT code gives in r²SCAN.", "Counted from the valence band's top, as the known error's measurements of such crystals are too, a shift tells as much of that top as of the atom's charge. Counted from the Fermi level, as most spectra are, the line would lie higher by up to that top's real distance from the conduction band. The top is r²SCAN's, whose error differs between kinds of state, so a small shift between two crystals with unlike tops may be the functional's.", "A positive shift is a higher binding energy than the reference's. The initial-state part is from the level's depth in the ground state, and the screening part is positive where the hole is screened less well than in the reference. Satellites, vibrations and surfaces are left out.", "The level's depth is from the crystal's own cell, and the screening part from two runs of the supercell with the same settings, with the hole and without. There the hole's atom is a species of its own, and the others may have softer PAW files.", "The reference was calculated at its measured structure.", "The remaining notes are on the crystal's structure and ground state.", "The gap in r²SCAN+rVV10 is typically 20 to 30% too narrow, by our tests."], "values": {"binding_energy_from_the_valence_band_top_eV": 404.25, "binding_energy_shift_eV": -0.95, "initial_state_part_eV": -1.94, "screening_part_eV": 1.0, "counted_from": "the valence band's top", "reference_counted_from": "the Fermi level"}, "structure": {"cell": {"a": 5.984}, "sites": [["Cd", "3c", 0, 0.5, 0.5], ["Zn", "1a", 0, 0, 0], ["Se", "4e", 0.2376, 0.2376, 0.2376]], "relaxed_in": "r²SCAN+rVV10", "starting_structure": "a calculated one from the Materials Project"}, "ground_state": {"method": "r²SCAN+rVV10", "program": "our DFT code", "energy_above_hull_meV_per_atom": 9, "magnetic_order": "none"}, "run_times": {"this_property": ["Our DFT code, r²SCAN DFPT permittivity and Born charges with their ground state (8 atoms, 5×5×5 k-mesh, 8×8×8 k-mesh for the density and further k-points of its own for the field's response): 3.4 min on 4 vCPUs (Intel Xeon).", "pydefect, image-charge correction: 2 s on 4 vCPUs (AMD EPYC).", "Its runs, timed or not, include those on its reference."]}}